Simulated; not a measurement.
{"formula": "Sc4Au3Sn", "space_group": "R-3m", "property": "plasma frequency and Fermi velocity", "method": {"name": "r²SCAN", "program": "The DFT code and BoltzTraP2 26.3.1", "known_error": "In our tests on 28 metals, its plasma frequencies missed the measured ones by 13% in the median and were mostly too high, most of all in the magnets Fe and FeSn, at 1.7 and 2.6 times the measured."}, "notes": ["BoltzTraP2 interpolated the bands from 396 irreducible k-points. The sums over the Fermi surface are at 300 K, without spin–orbit coupling. The plasma frequency is Drude's, unscreened. All electrons are taken to have one mean free path λ, which isn't calculated. Correlations that make electrons heavier are left out."], "structure": {"cell": {"a": 4.808, "c": 24.451}, "sites": [["Sc", "6c", 0, 0, 0.1206], ["Sc", "6c", 0, 0, 0.3732], ["Au", "3a", 0, 0, 0], ["Au", "6c", 0, 0, 0.2594], ["Sn", "3b", 0, 0, 0.5]], "relaxed_in": "r²SCAN", "starting_structure": "a calculated one from the Alexandria database"}, "values": {"plasma_frequency_eV": 3.47, "rms_fermi_velocity_1e5_m_per_s": 4.29, "resistivity_times_mean_free_path_1e-16_ohm_m2": 20.4, "lowest_plasma_frequency_eV": 3.42, "highest_plasma_frequency_eV": 3.49, "resistivity_times_mean_free_path_along_best_axis_1e-16_ohm_m2": 19.9, "resistivity_times_mean_free_path_along_worst_axis_1e-16_ohm_m2": 20.6}, "ground_state": {"method": "r²SCAN", "program": "dft", "energy_above_hull_meV_per_atom": 50, "magnetic_order": "none"}, "notes_on_the_results": {"notes": ["The plasma frequency is 3.49 eV in the ab plane and 3.42 along c, with a root mean square of 3.47. On their own k-mesh, these sums have 0.51 states per eV and atom at the Fermi level.", "The resistivity times λ is 20.6 × 10⁻¹⁶ Ω m² in the ab plane and 19.9 along c, with a harmonic mean of 20.4."]}, "run_times": {"this_property": ["r²SCAN single point with band energies, 2 runs (8 atoms, 256 k-points): 16 s (bands at 58 k-points) and 22 s (bands at 144 k-points) on 4 vCPUs (AMD EPYC).", "r²SCAN single point with band energies, 3 runs (8 atoms, 256 k-points): from 9 s (bands at 396 k-points) to 11 s (bands at 320 k-points) on 16 vCPUs (AMD EPYC), summing to 30 s.", "BoltzTraP2, band interpolation and Boltzmann transport, 3 runs (8 atoms, 6 bands): from 5 s (58 irreducible k-points) to 7 s (396 irreducible k-points) on 4 vCPUs (AMD EPYC), summing to 17 s.", "Together these used 12 vCPU-minutes."]}}